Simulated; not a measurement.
{"material": "amorphous In₄₀Ga₃₂Zn₂₈ oxide", "family": "amorphous oxide semiconductors", "design": {"base": "Ga", "second": "In", "second_percent": 40, "third": "Zn", "third_percent": 28, "fourth": null, "fourth_percent": 0}, "nominal_atomic_percent": {"Ga": 13.56, "In": 16.95, "O": 57.63, "Zn": 11.86}, "method": "One cell of this glass, which learned potentials quenched from the melt and DFT then relaxed. One cell's values scatter about the glass's. Springs kept the hot anions from pairing. So fast a quench leaves more disorder than a real glass has, and the composition may really crystallise or unmix. VASP then calculated the cells in r²SCAN+rVV10 at one k-point, without spin. A cell counts as relaxed if no force is over 0.15 eV/Å. A learned potential proposes how the ions follow a strain or a field, and directions in which it slides are pinned. That can leave one cell's modulus a fifth too high. The moduli are Voigt's averages, an upper bound. Neighbours are counted within 1.32 times the cation's usual distance to its three nearest anions, and their means are over the cations. The mean bond length averages each kind of bond's median. The formation energy is from the elements' crystals and molecules, whose runs had their own cutoff and k-meshes, with no correction. The electrons' responses are plain r²SCAN's. The spectrum is of independent electrons on a finer mesh, with the empty bands raised by HSE06's shift. Tauc's line is fitted where α is 30,000 to 200,000 per cm, and no gap is given where it ends well below the cells' lowest transitions. The index is at 633 nm, from ε∞ in a finite field, with that spectrum's dispersion.", "check_against_measurements": {"summary": "Against measurements on dense films and bulk glasses of oxides and oxynitrides, this method's mean error, and its root-mean-square error in a change, were: density 1% low and 5% (45 cases); Young's modulus 18% low and 21% (29 cases); index 1% high and 3% (34 cases); dielectric constant κ 3% low and 37% (76 cases); Tauc gap 13% low and 23% (31 cases, and 1 with no value). Over amorphous materials of all sorts, they were 1% high and 2% for 50 bond lengths, and 1% high and 13% for 53 coordination numbers. No formation energy or thermal conductivity was compared.", "properties": {"density": {"bar": "met", "least_change_taken_as_resolved": "12%"}, "Young's modulus": {"bar": "missed, with an error in a change of 21% (23% among films), against a bar of 11% and 64% for predicting no change", "least_change_taken_as_resolved": "26%"}, "refractive index": {"bar": "missed, with an error in a change of 4.1% among films, against a bar of 3.5% and 19% for predicting no change", "least_change_taken_as_resolved": "7%"}, "dielectric constant κ": {"bar": "missed, with an error in a change of 37% (45% among films), against a bar of 15% and 90% for predicting no change", "least_change_taken_as_resolved": "57%"}, "mean bond length": {"bar": "missed, with an error in a change of 2.7% among films, against a bar of 2% and 22% for predicting no change", "least_change_taken_as_resolved": "4%"}, "mean coordination number": {"bar": "missed, with an error in a change of 13% (15% among films), against a bar of 10% and 69% for predicting no change", "least_change_taken_as_resolved": "17%"}}}, "atoms_in_the_cell": {"Ga": 14, "In": 16, "O": 57, "Zn": 12}, "density_g_per_cm3": 6.166, "youngs_modulus_gpa": 118.559, "mean_coordination": 4.905, "mean_bond_length_angstrom": 2.033, "formation_energy_ev_per_atom": -1.816, "bulk_modulus_gpa": 110.97, "shear_modulus_gpa": 44.843, "failures": [], "structure_from_the_learned_potential": {"cubic_cell_side_angstrom": 10.71, "positions_angstrom": {"Ga": [[0.587, 8.818, 4.093], [1.011, 0.032, 8.791], [2.354, 9.358, 6.279], [8.341, 6.534, 0.712], [3.925, 5.214, 1.552], [1.483, 3.005, 2.33], [4.407, 6.538, 3.928], [8.933, 6.352, 6.147], [4.687, 4.356, 9.171], [2.212, 0.036, 2.418], [9.899, 1.639, 7.175], [1.814, 1.625, 4.976], [6.942, 1.87, 8.595], [7.001, 1.622, 5.348]], "In": [[0.209, 7.919, 1.077], [8.676, 9.29, 6.261], [9.536, 3.433, 4.733], [3.88, 6.51, 6.77], [4.452, 0.363, 10.589], [8.9, 4.505, 9.152], [5.744, 9.572, 7.674], [5.158, 9.869, 4.604], [2.002, 2.37, 10.244], [9.41, 1.488, 0.362], [1.564, 3.786, 7.379], [3.62, 7.465, 9.885], [8.295, 7.902, 3.279], [8.946, 9.591, 9.453], [1.115, 5.871, 4.331], [0.619, 7.263, 8.253]], "O": [[2.421, 4.11, 1.019], [6.528, 9.222, 3.023], [7.985, 5.766, 2.429], [10.099, 5.791, 0.633], [5.425, 0.631, 8.699], [2.913, 5.671, 3.221], [5.823, 1.184, 3.984], [2.806, 0.66, 9.234], [0.369, 2.692, 0.769], [6.823, 10.346, 5.976], [10.164, 7.962, 9.773], [8.64, 2.69, 8.076], [4.023, 10.186, 6.453], [0.157, 4.065, 3.188], [1.96, 7.025, 0.365], [5.276, 3.91, 2.045], [0.921, 1.316, 3.218], [5.224, 5.167, 7.626], [0.974, 9.434, 2.35], [9.842, 10.542, 7.594], [9.997, 7.693, 6.784], [10.679, 10.62, 10.336], [9.553, 9.504, 4.32], [1.667, 9.205, 7.987], [2.914, 2.688, 3.632], [1.741, 7.908, 5.24], [7.535, 5.937, 9.95], [6.205, 2.35, 6.849], [5.207, 5.046, 4.811], [6.045, 3.19, 9.577], [7.474, 3.57, 4.667], [3.766, 9.941, 3.016], [2.925, 1.258, 1.216], [2.425, 5.091, 5.918], [0.675, 1.917, 8.424], [4.554, 7.794, 5.222], [7.588, 8.65, 8.132], [3.099, 3.465, 8.845], [5.757, 1.299, 1.194], [7.89, 0.669, 9.819], [8.694, 8.275, 1.238], [10.594, 7.23, 3.249], [3.028, 2.349, 6.244], [8.898, 1.427, 5.381], [4.448, 5.608, 10.492], [5.046, 6.737, 2.231], [8.666, 1.1, 2.263], [4.544, 9.054, 0.123], [1.457, 10.521, 5.179], [0.276, 4.947, 8.756], [2.52, 6.541, 8.322], [8.449, 3.437, 0.394], [4.995, 7.745, 8.225], [10.206, 5.205, 5.556], [7.916, 5.417, 7.349], [7.793, 7.447, 5.215], [0.403, 2.582, 5.918]], "Zn": [[4.57, 2.084, 2.643], [1.169, 5.289, 10.613], [3.707, 3.83, 5.012], [6.578, 4.717, 3.31], [9.815, 0.591, 3.664], [3.922, 1.326, 7.569], [6.538, 3.117, 0.726], [9.538, 4.342, 1.772], [6.502, 4.3, 6.388], [6.742, 6.745, 8.382], [4.959, 8.65, 1.925], [6.948, 0.319, 2.394]]}}, "structure_relaxed_by_dft": {"cubic_cell_side_angstrom": 10.669, "positions_angstrom": {"Ga": [[0.587, 8.783, 4.105], [0.981, 10.657, 8.783], [2.366, 9.304, 6.276], [8.286, 6.507, 0.713], [3.911, 5.212, 1.522], [1.491, 2.988, 2.315], [4.378, 6.527, 3.894], [8.891, 6.323, 6.118], [4.672, 4.352, 9.124], [2.209, 0.03, 2.409], [9.869, 1.616, 7.158], [1.811, 1.606, 4.961], [6.915, 1.868, 8.558], [6.976, 1.622, 5.325]], "In": [[0.201, 7.896, 1.067], [8.634, 9.26, 6.263], [9.507, 3.411, 4.721], [3.844, 6.486, 6.715], [4.438, 0.365, 10.56], [8.837, 4.493, 9.111], [5.712, 9.554, 7.657], [5.142, 9.84, 4.584], [1.982, 2.359, 10.194], [9.368, 1.488, 0.351], [1.553, 3.787, 7.35], [3.564, 7.472, 9.81], [8.269, 7.877, 3.271], [8.871, 9.505, 9.494], [1.107, 5.836, 4.301], [0.606, 7.197, 8.189]], "O": [[2.409, 4.092, 0.984], [6.526, 9.194, 3.019], [7.968, 5.762, 2.439], [10.063, 5.787, 0.628], [5.403, 0.645, 8.681], [2.881, 5.687, 3.163], [5.788, 1.18, 3.967], [2.789, 0.623, 9.226], [0.351, 2.69, 0.769], [6.803, 10.32, 5.964], [10.152, 7.923, 9.717], [8.618, 2.67, 8.053], [4.011, 10.172, 6.428], [0.162, 4.052, 3.185], [1.963, 7.018, 0.375], [5.247, 3.899, 2.033], [0.913, 1.307, 3.209], [5.206, 5.167, 7.574], [0.967, 9.388, 2.347], [9.824, 10.476, 7.606], [9.966, 7.676, 6.725], [10.629, 10.55, 10.355], [9.502, 9.464, 4.313], [1.697, 9.123, 7.996], [2.909, 2.685, 3.624], [1.746, 7.843, 5.249], [7.476, 5.921, 9.907], [6.181, 2.36, 6.822], [5.184, 5.042, 4.791], [6.049, 3.208, 9.535], [7.451, 3.559, 4.633], [3.768, 9.892, 2.981], [2.911, 1.271, 1.214], [2.42, 5.054, 5.868], [0.678, 1.894, 8.416], [4.524, 7.793, 5.184], [7.54, 8.608, 8.123], [3.111, 3.409, 8.786], [5.744, 1.302, 1.186], [7.857, 0.654, 9.787], [8.641, 8.277, 1.201], [10.531, 7.203, 3.247], [3.024, 2.332, 6.221], [8.875, 1.408, 5.37], [4.421, 5.621, 10.424], [5.076, 6.698, 2.213], [8.629, 1.161, 2.267], [4.565, 9.013, 0.091], [1.442, 10.453, 5.169], [0.261, 4.906, 8.723], [2.494, 6.44, 8.28], [8.419, 3.438, 0.381], [4.922, 7.736, 8.159], [10.18, 5.17, 5.56], [7.884, 5.389, 7.332], [7.734, 7.418, 5.205], [0.413, 2.567, 5.905]], "Zn": [[4.556, 2.084, 2.633], [1.176, 5.281, 10.55], [3.734, 3.783, 5.019], [6.551, 4.722, 3.286], [9.778, 0.575, 3.638], [3.891, 1.346, 7.582], [6.52, 3.117, 0.731], [9.532, 4.316, 1.747], [6.487, 4.296, 6.347], [6.666, 6.716, 8.346], [4.993, 8.604, 1.889], [6.931, 0.332, 2.386]]}}, "run_times": ["melt and quench on the learned potential PET-MAD-S 1.6 (with VASP's single points, to correct its pressure), 6 runs (97 to 99 atoms): 1,938 to 3,334 s each on 16 vCPUs (AMD EPYC, Intel Xeon).", "r²SCAN+rVV10 relaxation in VASP, 6 runs (97 to 99 atoms): 3,167 to 7,150 s each on 16 vCPUs (AMD EPYC, Intel Xeon).", "r²SCAN response to a field in VASP, 4 runs (97 to 99 atoms): 1,355 to 5,080 s each on 16 vCPUs (AMD EPYC, Intel Xeon).", "r²SCAN+rVV10 force constants in VASP, 4 runs (97 to 99 atoms): 1,930 to 2,737 s each on 16 vCPUs (AMD EPYC, Intel Xeon).", "r²SCAN+rVV10 elastic constants in VASP, 6 runs (97 to 99 atoms): 3,035 to 3,993 s each on 16 vCPUs (AMD EPYC, Intel Xeon).", "HSE06 levels in VASP, 4 runs (97 to 99 atoms): 361 to 458 s each on 16 vCPUs (AMD EPYC).", "r²SCAN optical spectrum in VASP, 4 runs (97 to 99 atoms): 1,503 to 2,173 s each on 16 vCPUs (AMD EPYC, Intel Xeon)."]}